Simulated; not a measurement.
{"formula": "Pd2Cu2Au5", "space_group": "P-1", "property": "plasma frequency and Fermi velocity", "method": {"name": "r²SCAN", "program": "The DFT code and BoltzTraP2 26.3.1", "known_error": "In our tests on 28 metals, its plasma frequencies missed the measured ones by 13% in the median and were mostly too high, most of all in the magnets Fe and FeSn, at 1.7 and 2.6 times the measured."}, "notes": ["BoltzTraP2 interpolated the bands from 5656 irreducible k-points. The sums over the Fermi surface are at 300 K, without spin–orbit coupling. The plasma frequency is Drude's, unscreened. All electrons are taken to have one mean free path λ, which isn't calculated. Correlations that make electrons heavier are left out."], "values": {"plasma_frequency_eV": 6.54, "rms_fermi_velocity_1e5_m_per_s": 9.45, "resistivity_times_mean_free_path_1e-16_ohm_m2": 11.3, "lowest_plasma_frequency_eV": 5.64, "highest_plasma_frequency_eV": 7.02, "resistivity_times_mean_free_path_along_best_axis_1e-16_ohm_m2": 9.98, "resistivity_times_mean_free_path_along_worst_axis_1e-16_ohm_m2": 14.7}, "structure": {"cell": {"a": 4.896, "b": 4.898, "c": 7.351, "alpha": 89.56, "beta": 70.61, "gamma": 60.06}, "sites": [["Pd", "2i", 0.1204, 0.7688, 0.3255], ["Cu", "2i", 0.3382, 0.3387, 0.9998], ["Au", "1a", 0, 0, 0], ["Au", "2i", 0.2158, 0.554, 0.6767], ["Au", "2i", 0.4423, 0.1062, 0.3228]], "relaxed_in": "r²SCAN", "starting_structure": "a calculated one from the Alexandria database"}, "ground_state": {"method": "r²SCAN", "program": "dft", "energy_above_hull_meV_per_atom": 23, "magnetic_order": "none"}, "notes_on_the_results": {"notes": ["The plasma frequency is 7.02 eV at 15° from the normal to the bc plane, 6.88 at 9° from b and 5.64 at 11° from the normal to the ab plane, with a root mean square of 6.54. On their own k-mesh, these sums have 0.29 states per eV and atom at the Fermi level.", "The resistivity times λ is 9.98 × 10⁻¹⁶ Ω m² at 14° from a, 10.3 at 13° from the normal to the ac plane and 14.7 at 14° from the normal to the ab plane, with a harmonic mean of 11.3."]}, "run_times": {"this_property": ["r²SCAN single point with band energies, 14 runs (9 atoms, 320 k-points): from 16 s (bands at 302 k-points) to 37 s (bands at 320 k-points) on 16 vCPUs (AMD EPYC), summing to 5.9 min.", "BoltzTraP2, band interpolation and Boltzmann transport, 3 runs (9 atoms, 6 bands): from 22 s (302 irreducible k-points) to 28 s (2,091 irreducible k-points) on 4 vCPUs (AMD EPYC), summing to 73 s.", "BoltzTraP2, band interpolation and Boltzmann transport (9 atoms, 6 bands, 5,656 irreducible k-points): 66 s on 32 vCPUs (AMD EPYC).", "Together these used 2.2 vCPU-hours."]}}